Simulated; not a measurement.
{"formula": "Cu2Br3Cl", "space_group": "C2/m", "property": "effective masses", "method": {"name": "r²SCAN+rVV10 without spin–orbit coupling or phonons, as the bare bands' conductivity masses, averaged over each edge's carriers at 300 K", "program": "The DFT code and BoltzTraP2 26.3.1", "known_error": "We have no test on magnets, whose masses depend strongly on the functional."}, "notes": ["A carrier's mass is the harmonic mean over directions.", "The distance to the next band is the least at one k-point, among the states within 0.1 eV of the edge.", "The moments are held in their order, which a real crystal may have lost at 300 K. Another order, even of nearly the same energy, can halve or double a heavy mass.", "Values are capped at 50 mₑ. A heavier mass is only rough, and the interpolation's noise can make it far too light.", "The remaining notes are on the crystal's structure and ground state.", "Without a U, the gap in r²SCAN+rVV10 of a compound with moments on an open d shell can be several times too narrow.", "r²SCAN+rVV10 can choose the wrong magnetic order, or give one to a crystal that really has none."], "caution": "Some of these results are doubtful; see the notes after them.", "values": {"electron_mass_mₑ": 2.3, "electron_masses_by_direction_mₑ": {"along b": 0.78, "at 11° from c": "over 50", "at 11° from the normal to the bc plane": "over 50"}, "electron_density_of_states_mass_mₑ": 7.4, "effective_density_of_conduction_states_at_300_K_per_cm3": 5e+20, "distance_to_the_next_conduction_band_of_its_spin_eV": 0.01, "hole_mass_mₑ": 0.98, "hole_masses_by_direction_mₑ": {"along b": 0.33, "along c": "over 50", "normal to the bc plane": "over 50"}, "hole_density_of_states_mass_mₑ": 3.5, "effective_density_of_valence_states_at_300_K_per_cm3": 1.6e+20, "distance_to_the_next_valence_band_of_its_spin_eV": 0.05}, "structure": {"cell": {"a": 18.532, "b": 3.456, "c": 11.925, "beta": 131.18}, "sites": [["Cu", "4i", 0.1217, 0, 0.3674], ["Cu", "4i", 0.3765, 0, 0.1236], ["Br", "4i", 0.1827, 0, 0.8113], ["Br", "4i", 0.3216, 0, 0.6984], ["Br", "4i", 0.4323, 0, 0.5613], ["Cl", "4i", 0.0697, 0, 0.9324]], "relaxed_in": "r²SCAN+rVV10", "starting_structure": "a calculated one from the Alexandria database"}, "ground_state": {"method": "r²SCAN+rVV10", "program": "dft", "energy_above_hull_meV_per_atom": 8, "magnetic_order": "antiferromagnetic"}, "notes_on_the_results": {"notes": ["Electrons: 0.78 mₑ along b, 70 at 11° from c and 280 at 11° from the normal to the bc plane, with a harmonic mean of 2.31. Their density-of-states mass, with all bands and valleys, is 7.38 mₑ. At the edge's own wavevector, the next band of its spin lies 0.04 eV higher. Among the states within 0.1 eV of the edge, that vertical distance falls to about 0.01 eV.", "Holes: 0.33 mₑ along b, 1200 along c and 17000 normal to the bc plane, with a harmonic mean of 0.98. Their density-of-states mass, with all bands and valleys, is 3.51 mₑ. At the edge's own wavevector, the next band of its spin lies 0.06 eV lower. Among the states within 0.1 eV of the edge, that vertical distance falls to about 0.05 eV.", "The gap of these bands, 0.24 eV, is well under HSE06's, 1.58, but HSE06 can overstate the gaps of such compounds, so either may be the nearer.", "The magnetic cell is twice as large as the crystal's primitive cell. That folds the bands, so the next band can be the same one, brought from another wavevector."]}, "run_times": {"this_property": ["r²SCAN+rVV10 single point with band energies, 8 runs (24 atoms, 72 k-points, spin-polarised): from 18 s (bands at 35 k-points) to 2.2 min (bands at 160 k-points) on 16 vCPUs, summing to 11 min.", "BoltzTraP2, band interpolation and Boltzmann transport (24 atoms, 16 bands, 420 irreducible k-points): 7 s on 4 vCPUs (AMD EPYC).", "Together these used 2.8 vCPU-hours."]}}